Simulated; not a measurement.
{"formula": "Li3Ni3O3F5", "space_group": "Cm", "property": "relaxed structure and formation energy", "method": {"name": "r²SCAN+U (U = 2.4 eV on Ni)", "program": "dft", "known_error": "On oxides and halides with a U in our tests, it missed measured formation enthalpies by 0.03 eV per atom and volumes by 1% on average. Its competing phases and elements may have used any of our builds. Put on one zero, their energies agreed within 0.13 meV per atom in nine of ten, but about one magnetic run in fifty ended in another state."}, "notes": ["A learned potential took the relaxation's first steps, and DFT finished it. No distortion of lower symmetry was looked for, except any that an order of spins or orbitals brings, so the crystal may be unstable against one.", "The hull is built from a list of measured and predicted phases of these elements, in the same method. Most of those were relaxed by a learned potential and then loosely by DFT, which in a few left the potential's cell as it was.", "The energies of the metals with a U, and of O₂, F₂ and Cl₂, each have a shift that is fitted to measured formation enthalpies.", "In our tests on fluorides of Cr and Co, the method favoured the metal's higher valence by about 0.2 eV per metal atom, which bears on the energy above the hull.", "A label such as Li1 counts that element's sites, in the structure's order.", "The formation energy is relative to bcc Li, Ni's fitted energy, O₂'s fitted energy and F₂'s fitted energy.", "Our list of phases has no other structure of this formula, so none was compared.", "The relaxed crystal is itself among the listed phases, one from the Materials Project.", "In our tests on five chlorides and bromides, the gap in r²SCAN with a U was up to 1.5 eV too narrow. We have tested no fluoride, whose gap may be several eV too narrow.", "r²SCAN+U can choose the wrong magnetic order, or give one to a crystal that really has none."], "caution": "Some of these results are doubtful; see the notes after them.", "values": {"formation_energy_eV_per_atom": -2.118, "energy_above_hull_meV_per_atom": 97, "band_gap_eV": 0.38, "gap_is_direct": false, "least_direct_gap_eV": 1.16, "density_g_per_cm3": 4.04, "volume_Å3_per_atom": 9.98, "magnetic_order": "ferrimagnetic", "kind_of_order_is_decided_in_this_method": true, "net_moment_μB_per_formula_unit": 0.0, "dimensions_of_bonding": 3, "is_polar": true, "nearest_neighbours_Å": {"Ni–O": 1.85, "Li–F": 1.86}, "neighbours": {"Li1": "3 F (2 at 1.86 and 1 at 2.01 Å) and 1 O at 1.94 Å [LiF₃O tetrahedron, angles 103 to 115°]", "Li2": "2 F at 1.86 Å and 2 O at 1.97 and 2.02 Å [LiF₂O₂ tetrahedron, angles 100 to 113°]", "Li3": "5 F (2 at 1.95, 2 at 1.98 and 1 at 2.22 Å) and 1 O at 2.00 Å [LiF₅O octahedron, uneven bonds, angles 83 to 99°]", "Ni1": "2 O at 1.98 and 1.99 Å and 4 F (2 at 2.02 and 2 at 2.03 Å) [NiO₂F₄ octahedron, angles 84 to 96°]", "Ni2": "3 O (1 at 1.85, 1 at 1.87 and 1 at 1.89 Å) and 3 F (1 at 1.97, 1 at 2.09 and 1 at 2.10 Å) [NiO₃F₃ octahedron, uneven bonds, angles 83 to 98°]", "O1": "2 Ni at 1.85 Å and 2 Li at 1.97 and 2.00 Å", "O2 and O3": "3 Ni at 1.87 to 1.99 Å and 1 Li at 1.94 to 2.02 Å", "F1 and F2": "2 Ni at 1.97 to 2.10 Å and 2 Li at 1.86 to 2.22 Å", "F3": "2 Li at 1.86 and 1.95 Å and 2 Ni at 2.03 and 2.09 Å"}, "shortest_distances_of_other_pairs_Å": {"Ni–Ni": 2.77, "Li–Ni": 2.85, "Li–Li": 3.26}, "lowest_mixture_of_other_formulas": [{"formula": "LiF", "space_group": "Fm-3m", "share_of_atoms": 0.429, "formation_energy_eV_per_atom": -3.182, "structure_is_from": "the Materials Project"}, {"formula": "Ni7O8", "space_group": "Fm-3m", "share_of_atoms": 0.306, "formation_energy_eV_per_atom": -1.166, "structure_is_from": "our own calculations"}, {"formula": "NiF2", "space_group": "P4_2/mnm", "share_of_atoms": 0.214, "formation_energy_eV_per_atom": -2.309, "structure_is_from": "the Materials Project"}, {"formula": "O2", "share_of_atoms": 0.051}], "energy_above_that_mixture_meV_per_atom": 97}, "structure": {"cell": {"a": 10.337, "b": 5.618, "c": 5.801, "beta": 123.97}, "sites": [["Li", "2a", 0, 0, 0], ["Li", "2a", 0.2631, 0, 0.7905], ["Li", "2a", 0.6165, 0, 0.889], ["Ni", "2a", 0.6293, 0, 0.4032], ["Ni", "4b", 0.3787, 0.2464, 0.4058], ["O", "2a", 0.385, 0, 0.6232], ["O", "2a", 0.3982, 0, 0.2108], ["O", "2a", 0.8596, 0, 0.598], ["F", "2a", 0.875, 0, 0.1686], ["F", "4b", 0.1237, 0.2537, 0.6515], ["F", "4b", 0.1351, 0.2588, 0.1476]], "relaxed_in": "r²SCAN+U (U = 2.4 eV on Ni)", "before_relaxation": {"source": "a calculated one from the Alexandria database", "space_group": "Cm", "cell": {"a": 10.474, "b": 5.704, "c": 5.866, "beta": 123.81}, "sites": [["Li", "2a", 0, 0, 0], ["Li", "2a", 0.2626, 0, 0.7907], ["Li", "2a", 0.6184, 0, 0.8892], ["Ni", "2a", 0.6293, 0, 0.4025], ["Ni", "4b", 0.3786, 0.2467, 0.4056], ["O", "2a", 0.3858, 0, 0.6235], ["O", "2a", 0.3974, 0, 0.2119], ["O", "2a", 0.8596, 0, 0.5973], ["F", "2a", 0.8743, 0, 0.1669], ["F", "4b", 0.1232, 0.2542, 0.6488], ["F", "4b", 0.1352, 0.2599, 0.1488]]}}, "notes_on_the_results": {"notes": ["Through its 1 O and 3 F, Li1 shares corners with 3 Li (Li–F–Li 118 to 119°) and 9 Ni. Through its 2 O and 2 F, Li2 shares corners with 3 Li (Li–O/F–Li 116 to 124°) and 9 Ni. Through its 1 O and 5 F, Li3 shares edges with 6 Ni, and corners with 6 Li (Li–F/O–Li 116 to 124°). Through its 2 O and 4 F, Ni1 shares edges with 2 Li and 4 Ni, and corners with 6 Li. Through its 3 O and 3 F, Ni2 shares edges with 2 Li and 4 Ni, and corners with 6 Li.", "In rougher runs, whose k-points may differ, another magnetic order lies only 1.1 meV per Ni above the one that is given, and has a gap in r²SCAN+U that is about 0.5 eV wider.", "Occupations of the d shells' natural orbitals, out of 1 for each spin, with U = 2.4 eV on Ni: Ni1, majority 1.00 × 5 and minority 1.00, 0.98 × 2, 0.16, 0.10; Ni2, majority 1.00 × 3, 0.99, 0.65 and minority 1.00 × 3, 0.33, 0.15.", "The electrons with a U may settle in several states, and this is the lowest that a search found in this cell.", "The band gap runs from the top of the valence bands at Γ in the spin of the positive moments to the bottom of the conduction bands at the zone-boundary point k = (0.5, 0.5, −0.5) in the other. The least direct gap within one spin lies at the zone-boundary point k = (0.5, 0.5, −0.5). Here k is in the reciprocal axes of the conventional cell."]}, "run_times": {"relaxation_and_ground_state": ["The learned potential PET-OMat, first guess at the structure, which DFT may not use (14 atoms): 10 s on 4 vCPUs (AMD EPYC).", "r²SCAN+U single point, 13 runs (14 atoms): from 13 s (72 k-points, light settings) to 44 s (72 k-points, spin-polarised, light settings) on 4 vCPUs (Intel Xeon), summing to 6.5 min.", "r²SCAN+U single point, 12 runs (spin-polarised): from 12 s (28 atoms, 36 k-points, light settings) to 53 s (28 atoms, 160 k-points) on 16 vCPUs (Intel Xeon), summing to 5.2 min.", "r²SCAN+U search for the lowest filling of the orbitals, 3 runs (14 atoms, 16 k-points, spin-polarised, light settings): 21 to 51 s each on 4 vCPUs (Intel Xeon), summing to 99 s.", "r²SCAN+U relaxation, 3 runs (spin-polarised, 5 steps): from 17 s (14 atoms, 320 k-points) to 80 s (28 atoms, 160 k-points) on 16 vCPUs, summing to 2.0 min.", "r²SCAN+U single point with band energies, 3 runs (14 atoms, 320 k-points, spin-polarised): from 15 s (bands at 15 k-points) to 46 s (bands at 244 k-points) on 16 vCPUs (Intel Xeon), summing to 88 s.", "Together these used 2.9 vCPU-hours."]}}